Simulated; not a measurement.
{"formula": "MnCo2ZnN", "space_group": "P4/mmm", "property": "relaxed structure and formation energy", "method": {"name": "r²SCAN", "program": "dft", "known_error": "On magnetic metals in our tests, it missed measured formation enthalpies by 0.08 eV per atom and volumes by 2% on average. Its competing phases and elements may have used any of our builds. Put on one zero, their energies agreed within 0.13 meV per atom in nine of ten, but about one magnetic run in fifty ended in another state."}, "notes": ["A learned potential took the relaxation's first steps, and DFT finished it. No distortion of lower symmetry was looked for, except any that an order of spins or orbitals brings, so the crystal may be unstable against one.", "The hull is built from a list of measured and predicted phases of these elements, in the same method. Most of those were relaxed by a learned potential and then loosely by DFT, which in a few left the potential's cell as it was.", "In our tests the cohesive energies of 22 transition metals missed by 0.4 eV per atom on average, and a compound carries its elements' errors in proportion.", "The states at the Fermi level are averaged over about 0.1 eV.", "Our list of phases has no other structure of this formula, so none was compared.", "r²SCAN can give a metal moments that are too large, or that the real one lacks, and can choose the wrong order.", "r²SCAN puts the magnetic metals Cr, Fe and Co too low in energy beside many of their compounds, so this crystal's energy above the hull may be too high."], "structure": {"cell": {"a": 3.755, "c": 3.867}, "sites": [["Mn", "1a", 0, 0, 0], ["Co", "2e", 0, 0.5, 0.5], ["Zn", "1c", 0.5, 0.5, 0], ["N", "1b", 0, 0, 0.5]], "relaxed_in": "r²SCAN", "before_relaxation": {"source": "a calculated one from the Open Quantum Materials Database", "space_group": "P4/mmm", "cell": {"a": 3.762, "c": 3.803}, "sites": [["Mn", "1a", 0, 0, 0], ["Co", "2e", 0, 0.5, 0.5], ["Zn", "1c", 0.5, 0.5, 0], ["N", "1b", 0, 0, 0.5]]}}, "values": {"formation_energy_eV_per_atom": -0.171, "energy_above_hull_meV_per_atom": 87, "cohesive_energy_eV_per_atom": 3.96, "band_gap_eV": 0.0, "states_at_fermi_level_per_eV_per_atom": 0.53, "unenhanced_sommerfeld_coefficient_mJ_per_K2_per_mol_of_atoms": 1.24, "density_g_per_cm3": 7.68, "volume_Å3_per_atom": 10.91, "magnetic_order": "ferromagnetic", "kind_of_order_is_decided_in_this_method": true, "net_moment_μB_per_formula_unit": 5.88, "dimensions_of_bonding": 3, "is_polar": false, "nearest_neighbours_Å": {"Co–N": 1.88, "Mn–N": 1.93, "Mn–Zn": 2.66}, "neighbours": {"Mn": "2 N at 1.93 Å (180° apart), 4 Zn at 2.66 Å and 8 Co at 2.70 Å", "Co": "2 N at 1.88 Å (180° apart), 4 Co at 2.66 Å, 4 Mn at 2.70 Å and 4 Zn at 2.70 Å", "Zn": "4 Mn at 2.66 Å and 8 Co at 2.70 Å [cuboctahedron]", "N": "4 Co at 1.88 Å and 2 Mn at 1.93 Å [NCo₄Mn₂ octahedron]"}, "shortest_distances_of_other_pairs_Å": {"Mn–Mn": 3.76, "Zn–Zn": 3.76}, "lowest_mixture_of_other_formulas": [{"formula": "MnN", "space_group": "Fm-3m", "share_of_atoms": 0.4, "formation_energy_eV_per_atom": -0.587, "structure_is_from": "the Materials Project"}, {"formula": "Co2Zn3", "space_group": "P4_132", "share_of_atoms": 0.333, "formation_energy_eV_per_atom": -0.069, "structure_is_from": "our own calculations"}, {"formula": "Co", "share_of_atoms": 0.267}], "energy_above_that_mixture_meV_per_atom": 87}, "notes_on_the_results": {"notes": ["The formation energy is relative to antiferromagnetic δ-Mn (lower in r²SCAN than its usual form), ferromagnetic fcc Co (lower in r²SCAN than its usual form), hcp Zn and N₂ molecules."]}, "run_times": {"relaxation_and_ground_state": ["The learned potential PET-OMat, first guess at the structure, which DFT may not use (5 atoms): 12 s on 4 vCPUs (AMD EPYC).", "r²SCAN single point, 14 runs: from 6 s (5 atoms, 810 k-points, light settings) to 66 s (10 atoms, 432 k-points, spin-polarised, light settings) on 4 vCPUs (AMD EPYC), summing to 4.1 min.", "r²SCAN single point, 4 runs (spin-polarised): from 7 s (10 atoms, 432 k-points, light settings) to 24 s (10 atoms, 800 k-points) on 16 vCPUs (AMD EPYC), summing to 71 s.", "r²SCAN relaxation (5 atoms, 686 k-points, spin-polarised, 6 steps): 22 s on 4 vCPUs (AMD EPYC).", "r²SCAN relaxation, 4 runs (spin-polarised): from 18 s (10 atoms, 7×7×7 k-mesh, 7 steps) to 35 s (20 atoms, 192 k-points, 6 steps) on 16 vCPUs (AMD EPYC), summing to 94 s.", "r²SCAN single point with band energies (5 atoms, 1,600 k-points, bands at 354 k-points, spin-polarised): 11 s on 16 vCPUs (AMD EPYC).", "Together these used 65 vCPU-minutes."]}}